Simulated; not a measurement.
{"formula": "Fe2B7", "space_group": "Pbam", "property": "Bader charges", "method": {"name": "r²SCAN, with Bader's analysis of the density", "program": "our DFT code", "known_error": "In our tests on over 100 crystals, our DFT code's and VASP's mean charges of an element differed by 0.01 e in the median, and by about 0.3 e at most, in perchlorates, where our DFT code's match a calculation with all the electrons."}, "notes": ["Sites are numbered by element in the order of the structure's list, and are given only where an element's atoms differ by 0.05 e or more.", "A Bader charge is not an oxidation state: in a salt it's usually smaller, and in an alloy it also counts how the atoms share the space.", "Our own script averages the atoms' charges, and gives any maximum of the density on a bond between two like atoms of a non-metal or metalloid to those atoms.", "Electrons between the atoms, as in an electride, count as an atom's unless the density has a maximum there.", "The remaining notes are on the crystal's structure and ground state.", "The measured crystal that matches it was made under high pressure, and may be only metastable at normal pressure.", "r²SCAN puts the magnetic metals Cr, Fe and Co too low in energy beside many of their compounds, so one that has been made can seem unstable, most of all where that element is among its competing phases.", "r²SCAN can give a metal moments that are too large, or that the real one lacks, and can choose the wrong order."], "caution": "The crystal's structure or ground state is in some doubt; see the notes after the results.", "structure": {"cell": {"a": 10.579, "b": 16.985, "c": 2.867}, "sites": [["Fe", "4g", 0.0319, 0.2216, 0], ["Fe", "4g", 0.11, 0.9667, 0], ["Fe", "4h", 0.1784, 0.6215, 0.5], ["Fe", "4h", 0.2336, 0.3843, 0.5], ["B", "4g", 0.0573, 0.5537, 0], ["B", "4g", 0.1004, 0.4451, 0], ["B", "4g", 0.1383, 0.838, 0], ["B", "4g", 0.1444, 0.7195, 0], ["B", "4g", 0.2078, 0.1792, 0], ["B", "4g", 0.2125, 0.2884, 0], ["B", "4g", 0.2116, 0.5223, 0], ["B", "4h", 0.0254, 0.3992, 0.5], ["B", "4h", 0.0375, 0.0478, 0.5], ["B", "4h", 0.0445, 0.7008, 0.5], ["B", "4h", 0.0533, 0.8685, 0.5], ["B", "4h", 0.1082, 0.302, 0.5], ["B", "4h", 0.124, 0.1404, 0.5], ["B", "4h", 0.194, 0.0367, 0.5]], "relaxed_in": "r²SCAN", "starting_structure": "a measured one from the Crystallography Open Database"}, "values": {"mean_charges_e": {"Fe": 0.54, "B": -0.15}, "charges_of_unlike_sites_e": {"Fe1": 0.55, "Fe2": 0.52, "Fe3": 0.53, "Fe4": 0.57, "B1": -0.07, "B2": -0.21, "B3": -0.32, "B4": -0.05, "B5": -0.23, "B6": -0.07, "B7": -0.06, "B8": 0.01, "B9": -0.41, "B10": -0.26, "B11": -0.04, "B12": -0.23, "B13": -0.01, "B14": -0.22}, "mean_basin_volumes_Å3": {"Fe": 8.4, "B": 6.8}}, "ground_state": {"method": "r²SCAN", "program": "our DFT code", "energy_above_hull_meV_per_atom": 15, "magnetic_order": "antiferromagnetic", "kind_of_order_is_decided_in_this_method": false}, "notes_on_the_results": {"notes": ["The remaining notes are on the crystal's structure and ground state.", "The magnetic order is undecided, since the lowest states are too close to rank with confidence.", "Against the structure on which the magnetic orders were first compared, the lowest one's relaxation shifts atoms by up to 0.10 Å."]}, "run_times": {"this_property": ["Our DFT code, r²SCAN single point with Bader charges (72 atoms, 216 k-points, spin-polarised): 6.8 min on 16 vCPUs (AMD EPYC)."]}}